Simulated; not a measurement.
{"formula": "Sr5As2OSe", "space_group": "Cmc2_1", "property": "effective masses", "method": {"name": "r²SCAN+rVV10 without spin–orbit coupling or phonons, as the bare bands' conductivity masses, averaged over each edge's carriers at 300 K", "program": "The DFT code and BoltzTraP2 26.3.1", "known_error": "In our tests against HSE06 with spin–orbit coupling, r²SCAN's mean masses were 8% off for the electrons of 12 semiconductors and 13% off for the holes of nine, which were mostly too light."}, "notes": ["A carrier's mass is the harmonic mean over directions.", "The distance to the next band is the least at one k-point, among the states within 0.1 eV of the edge.", "Coordinates of k are in the reciprocal axes of the conventional cell.", "The remaining notes are on the crystal's structure and ground state.", "The gap in r²SCAN+rVV10 is typically 20 to 30% too narrow, by our tests."], "structure": {"cell": {"a": 4.488, "b": 17.719, "c": 12.851}, "sites": [["Sr", "4a", 0, 0.0185, 0], ["Sr", "4a", 0, 0.1431, 0.2419], ["Sr", "4a", 0, 0.1611, 0.6039], ["Sr", "4a", 0, 0.2162, 0.9247], ["Sr", "4a", 0, 0.4839, 0.2305], ["As", "4a", 0, 0.3572, 0.568], ["As", "4a", 0, 0.3953, 0.9257], ["O", "4a", 0, 0.0269, 0.6698], ["Se", "4a", 0, 0.3125, 0.2622]], "relaxed_in": "r²SCAN+rVV10", "starting_structure": "a calculated one from the Alexandria database"}, "values": {"electron_mass_mₑ": 0.3, "electron_masses_by_direction_mₑ": {"along c": 0.28, "along b": 0.28, "along a": 0.36}, "electron_density_of_states_mass_mₑ": 0.3, "effective_density_of_conduction_states_at_300_K_per_cm3": 4.2e+18, "conduction_bottom_at": "Γ", "distance_to_the_next_conduction_band_eV": 0.16, "hole_mass_mₑ": 0.46, "hole_masses_by_direction_mₑ": {"along a": 0.17, "along c": 1.6, "along b": 5.0}, "hole_density_of_states_mass_mₑ": 0.96, "effective_density_of_valence_states_at_300_K_per_cm3": 2.4e+19, "valence_top_at": "zone-boundary point k = (0, 1, 0)", "distance_to_the_next_valence_band_eV": 0.09}, "ground_state": {"method": "r²SCAN+rVV10", "program": "dft", "energy_above_hull_meV_per_atom": 86, "magnetic_order": "none"}, "run_times": {"this_property": ["r²SCAN+rVV10 single point with band energies, 6 runs (18 atoms, 24 k-points): from 16 s (bands at 28 k-points) to 76 s (bands at 320 k-points) on 16 vCPUs (AMD EPYC), summing to 4.7 min.", "BoltzTraP2, band interpolation and Boltzmann transport (18 atoms, 7 bands, 484 irreducible k-points): 13 s on 4 vCPUs (AMD EPYC).", "Together these used 76 vCPU-minutes."]}}